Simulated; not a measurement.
{"formula": "InTa(PO4)2(SO4)", "space_group": "Cc", "property": "point defect", "of": {"defect": "F on O's site", "site": ["O", "4a", 0.4864, 0.4011, 0.6762]}, "method": {"name": "HSE06 supercell at one k-point, with the atoms held where r²SCAN left them after a search in PBEsol, and corrected for its size", "program": "VASP 6.6.1, with our DFT code for the band gap and the permittivities, and pydefect 0.10.1 for the correction"}, "notes": ["Only the nearest neighbours are listed, so longer bonds may be left out.", "The remaining notes are on the crystal's structure and ground state.", "In a wide-gap oxide of Ti, V, Nb, Ta, Mo or W, the gap in r²SCAN is typically 0 to 15% below the measured edge of absorption, by our tests."], "caution": "Some of these results are doubtful; see the notes after them.", "values": {"host_band_gap_eV": 5.04, "stable_charges": [1, 0, -1], "further_charges_may_be_stable": true, "transition_levels": [{"charges": "+1/0", "above_valence_band_eV": 4.27, "below_conduction_band_eV": 0.78}, {"charges": "0/-1", "above_valence_band_eV": 4.98, "below_conduction_band_eV": 0.06}]}, "structure": {"cell": {"a": 14.635, "b": 8.496, "c": 9.374, "beta": 121.42}, "sites": [["In", "4a", 0.0069, 0.2463, 0.0179], ["Ta", "4a", 0.2061, 0.2586, 0.6148], ["P", "4a", 0.1078, 0.4658, 0.8152], ["P", "4a", 0.4628, 0.3917, 0.8137], ["S", "4a", 0.2503, 0.0971, 0.3188], ["O", "4a", 0.0242, 0.4351, 0.1765], ["O", "4a", 0.0646, 0.3398, 0.8747], ["O", "4a", 0.0559, 0.1979, 0.4676], ["O", "4a", 0.1796, 0.2073, 0.1891], ["O", "4a", 0.1889, 0.4276, 0.4662], ["O", "4a", 0.1786, 0.3861, 0.7544], ["O", "4a", 0.2391, 0.1082, 0.4679], ["O", "4a", 0.2198, 0.0679, 0.7569], ["O", "4a", 0.3599, 0.122, 0.363], ["O", "4a", 0.3593, 0.2899, 0.7534], ["O", "4a", 0.4443, 0.4489, 0.3622], ["O", "4a", 0.4864, 0.4011, 0.6762]], "relaxed_in": "r²SCAN", "starting_structure": "a calculated one from the Materials Project"}, "ground_state": {"method": "r²SCAN", "program": "our DFT code", "energy_above_hull_meV_per_atom": 40, "magnetic_order": "none"}, "notes_on_the_results": {"notes": ["Charges from +1 to −1 were calculated, in a supercell of 102 atoms whose images lie 9.4 Å apart. There, at one mean-value k-point, away from Γ, VASP relaxed 13 defect structures with PBEsol, and then, with r²SCAN, the best at each charge that the defect held. A relaxation stops, often at its first step in the second functional, once it is predicted to gain under 4 meV more in the first or 8 meV in the second, and that gain is counted. One that runs out of steps may have up to 50 meV left. The size correction (after Kumagai and Oba) uses a static permittivity of 7.8 to 9.2 by axis. Of three sites it is on the one that is lowest at a charge of +1, by 0.02 and 1.30 eV in PBEsol. Its other charges were started only there, and on another site its levels may differ. Of the twelve sites that O has, only three were calculated.", "VASP then ran HSE06 on three of the defect's structures and on the perfect cell, with the atoms held. Those are the states that were stable in r²SCAN or might become so, and the hybrid hasn't tested any other charge. The valence-band top is the perfect cell's highest level, moved by r²SCAN's step from its k-point to the true top, and the gap of 5.0 eV is HSE06's by our DFT code. These values leave out spin–orbit coupling, which narrows the ground state's gap by 0.06 eV.", "As the Fermi level rises through the gap, the defect's charge goes from +1 to 0, then −1. (+1/0) lies 4.27 eV above the valence-band top and 0.78 eV below the conduction-band bottom. (0/−1) lies 4.98 eV above the valence-band top and 0.06 eV below the conduction-band bottom.", "Counting from the valence-band top, the study from r²SCAN's energies, in the same gap, has (+1/0) at 3.64 eV. That study's energy at a charge of 0 isn't plain r²SCAN's, whose self-interaction tends to spread a carrier. The trapped electron's energy is taken from its orbital, as calculated in the same structure without that carrier.", "At a charge of +1, it has 1 P at 1.59 Å, where O had 1 P at 1.50 Å and 1 In at 2.08 Å (of which 1 In is now 2.36 Å away). At a charge of 0, with one unpaired electron and 89% of the atoms' spin on one Ta, it has 1 P at 1.59 Å, where O had 1 P at 1.50 Å and 1 In at 2.08 Å (of which 1 In is now 2.39 Å away). At a charge of −1, it has 1 P at 1.70 Å, where O had 1 P at 1.50 Å and 1 In at 2.08 Å (of which 1 In is now 3.05 Å away), and lies 1.6 Å off the site.", "With self-interaction taken out, the study in r²SCAN traps an electron 1.40 eV from the conduction-band bottom, at a charge of 0. Methods can differ by half an eV or more on such a carrier, even on one structure.", "No starting structure put a second electron into the first one's distortion, so a state with two may lie lower than any here, which would deepen its level or add one.", "The level (0/−1) lies so near the conduction-band bottom that the charge −1 may not be stable. In the study in r²SCAN, the last electron at a charge of −1 is bound hardly more deeply, if at all, than one that traps itself in the perfect crystal, which gains 0.93 eV with its self-interaction avoided. So it may belong or pass to the host, and that charge may not be stable. In such a compound of Ta, HSE06's gap may be too wide as well as too narrow, and the levels' depths err with it.", "The remaining notes are on the crystal's structure and ground state.", "The crystal's relaxation moved far from the starting structure."], "on_the_method": {"known_error": "Twenty donors' levels were 0.13 eV from measured ones on average, but the eight deeper than 0.1 eV were 0.3 off and the worst 1.2."}}, "run_times": {"this_property": ["Our DFT code, r²SCAN single point (34 atoms, 24 k-points): 43 s on 4 vCPUs (Intel Xeon).", "Our DFT code, HSE06 single point with band energies (34 atoms, 16 k-points, bands at 1 k-point): 4.8 min on 16 vCPUs (Intel Xeon).", "Our DFT code, r²SCAN single point with band energies (34 atoms, 36 k-points, bands at 4 k-points): 12 s on 16 vCPUs (Intel Xeon).", "Our DFT code, r²SCAN DFPT Γ-point phonons, permittivity and Born charges with their ground state (34 atoms, 24 k-points, further k-points of its own for the field's response): 6.3 min on 16 vCPUs (Intel Xeon).", "pydefect, finite-size charge corrections, 21 runs: 2 to 5 s each on 4 vCPUs, summing to 61 s.", "Its runs, timed or not, include those on the perfect crystal, and the semilocal search for the defect's structures."]}}